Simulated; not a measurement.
{"fragment": "SiHI2", "formula": "SiHI2", "covered_by": "iPr-amd*, 2 in the cell, or 1.3 a nm²", "abbreviations": {"iPr-amd": "N,N'-diisopropylacetamidinate, C8H17N2"}, "face": "NiSi(111)", "about": "Part of a network of reactions for the thermal atomic layer deposition of NiSi on itself. The slab was cut from the crystal at rev-vdW-DF2's lattice (a = 5.156, b = 3.364, c = 5.600 Å), and is 8.2 Å thick, with its lowest 57% of atoms held and Ni and Si outermost. In rev-vdW-DF2 it had the lowest surface energy, by only 1 to 3%, of 39 endings of 9 low-index faces that aren't polar, each in its smallest cell, at chemical potentials midway between those of the film's equilibria with its two neighbouring solids. In rev-vdW-DF2's tests of this slab with Cl, CO and an adatom, a finer k-mesh than the energies' moved an energy of adsorption by up to 0.01 eV (0.8%), a wider cell (where the site was the same) by 0.009 eV (0.7%), and more held layers by 0.03 eV (2.3%), where the percentages are of those energies' mean size.", "method": "Plane-wave PAW DFT in our DFT code. rev-vdW-DF2 made the structures and vibrations, from starts that learned potentials proposed, and r²SCAN+rVV10, optB88-vdW and RPBE are single points on those structures. optB88-vdW is close kin to rev-vdW-DF2, so their agreement shows little. RPBE has no dispersion, so it binds large fragments too weakly, to the slab and to each other. A star marks what is adsorbed. Energies are electronic, with no zero-point energy unless they say so. PET-MAD ran with D3 dispersion. The slab is Ni56Si64, with its lowest 68 atoms held, in a cell of 1.54 nm² by 27.5 Å, with a dipole correction. Its k-mesh is 2×2 shifted for structures and 3×3 shifted for energies, which are extrapolated from a Gaussian smearing of 0.2 eV. Each energy had a search for lower electronic states. rev-vdW-DF2's also tested for a magnet, and the other methods have spin only where it found one. In a bond or a structure the slab's atoms are marked (s) and the layer's (l), and z is from the slab's highest atom under the layer alone. Atoms count as bonded within 1.22 times the sum of their covalent radii plus 0.1 Å, and hollows of different stacking aren't told apart. Wavenumbers are with the slab held still, so by the reduced mass the stretch of a bond to one of its atoms is too low, by up to about half where that atom is much the lighter. The layer is held still too, so the stretch of a heavy atom's bond to one of its light atoms can be several times too low. The layer's copies are spectators, and whatever the equation names is added to them. Every structure has that same count, which stay whole on the slab but are arranged anew, and its energy is taken against the layer alone, as its own search arranged it, which needn't be the lowest way. What is added can squeeze the spectators into the rest of a small cell, which can cost more than on a wide face at this coverage. Only a metal atom that is added, bare or in a complex, may bond to spectators, and not if one of its ligands is their like. Any other bond to one counts as another species, and so as another step. Whether such a layer would form, or last at a process's temperature, isn't tested here.", "the_layer_alone_in_rev-vdW-DF2": {"copies_by_their_bonds": {"N to 1 Ni; N to 1 Si": 2}}, "known_errors": ["Against 9 binding energies of H, O and small molecules on Ru, Rh and Ir, derived from measurements, the mean absolute error was 0.33 eV (29% of the mean size) in rev-vdW-DF2, 0.49 (43%) in r²SCAN+rVV10, 0.33 (29%) in optB88-vdW and 0.29 (25%) in RPBE. In rev-vdW-DF2, all of them were too strong. RPBE's error is mostly that of NH₃ and two alkanes, which it binds too weakly or not at all. In rev-vdW-DF2, 7 differences between them of over 0.2 eV (0.61 on average) were 25% off, and 100% had the right sign. So rev-vdW-DF2 missed our pass mark (0.2 eV and 25%, with differences under 50% off and 85% right in sign). Trends between faces are barely tested. No measured case had a halogen, a precursor or a large ligand, or was on Mo or a compound.", "That check is of clean faces. Among spectators only two values were checked, water's binding among O on Ru and CO's barrier to burning among O on Rh (with 0.44 of a layer, against the measured 0.5), and the mean absolute error was 0.18 eV (20% of the mean size) in rev-vdW-DF2, 0.33 (37%) in r²SCAN+rVV10, 0.18 (21%) in optB88-vdW and 0.27 (30%) in RPBE. These are too few for a pass.", "A lower arrangement may exist. A fragment that is no step's reactant has seldom had such a start.", "Of 161 random states and tops on covered faces, a search twice as long from another seed found one lower by over 0.1 eV for 29 (18%), by 1.12 eV at most, and only a higher one for 25. It found one for 1 of the 2 that had none.", "In 14 random cases with no spin in the narrower cells, VASP's r²SCAN+rVV10 gave the saddles' heights over their two ends within 0.008 eV of this program's on average (1.0% of their mean size), and 0.04 eV at worst."], "search": "The learned potential PET-MAD relaxed 64 starts, and then 32 changes to the lowest. Some were set aside, as it broke up (15 starts). Another learned potential relaxed the lowest again. DFT relaxed 4 of the proposed structures.", "reaction": "2 HI(g) + SiH4(g) → SiHI2* + 2.5 H2(g)", "its_energy_eV": {"covered": {"rev-vdW-DF2": -2.56, "r²SCAN+rVV10": -2.79, "optB88-vdW": -2.67, "RPBE": -0.68, "range": "2.11 eV, 97% of their mean size (0.23 eV without RPBE)", "signs": "agree"}, "clean": {"rev-vdW-DF2": -2.79, "r²SCAN+rVV10": -2.93, "optB88-vdW": -2.8, "RPBE": -1.67}}, "rise_from_the_clean_face_eV": {"rev-vdW-DF2": 0.23, "r²SCAN+rVV10": 0.15, "optB88-vdW": 0.14, "RPBE": 0.99, "range": "0.85 eV, 225% of their mean size (0.09 eV without RPBE)", "signs": "agree"}, "in_rev-vdW-DF2": {"bonded": "Si to 1 Ni and 1 Si", "bonded_on_the_clean_face": "Si to 1 Ni; I to 1 Si", "bonds_to_the_slab_Å": {"Si2–Ni(s)": [2.22], "Si2–Si(s)": [2.83]}, "own_bonds_Å": {"I1–Si2": 2.57, "Si2–H3": 1.5, "Si2–I4": 2.59}, "bader_charge_e": -0.23, "bader_charges_e": {"I1": -0.48, "Si2": 1.35, "H3": -0.64, "I4": -0.47}, "work_function_eV": {"the_layer_alone": 3.34, "with_it": 3.84}, "wavenumbers_cm-1": "23 43 47 49 60 86 212 264 329 684 696 2073", "to_the_nearest_spectators_Å": ["I1–H(l) 2.95", "I1–H(l) 3.00"], "structure_Å": "I1 0.00 0.00 3.46; Si2 1.02 -1.76 1.88; H3 2.46 -1.64 2.28; I4 0.57 -4.02 3.06; Ni(s) 0.36 -1.81 -0.24; Si(s) 1.62 0.16 -0.11; H(l) -2.17 -1.86 4.20; H(l) 2.98 0.26 3.53"}, "notes": ["Some of the clean face's values are from a cell of another width."], "doubts": ["Some of these results are doubtful; see the notes after them."], "notes_on_the_results": {"doubts": ["In rev-vdW-DF2 1 of 5 starts of SiHI2* on the clean face didn't stay as they were. The lowest of those became SiI2* + H*, 0.13 eV below the given state, which may be short-lived."]}, "run_times": ["a search for a fragment's layers with the learned potential PET-MAD (228 atoms): 4,192 s on 16 vCPUs (AMD EPYC).", "anneals by molecular dynamics, and relaxations with a learned potential, and not DFT (174 atoms): 88 s on one shared H100.", "relaxations with a learned potential, and not DFT, 2 runs (174 to 178 atoms): 2 s each on one shared H100.", "rev-vdW-DF2 relaxation of a slab in our DFT code, 8 runs (174 to 178 atoms): 276 to 1,536 s each on 16 vCPUs (AMD EPYC, Intel Xeon).", "rev-vdW-DF2 single point on a slab in our DFT code, with a search for lower electronic states, 3 runs (174 to 178 atoms): 90 to 2,743 s each on 16 vCPUs (AMD EPYC, Intel Xeon).", "a search for a fragment's poses with the learned potential PET-MAD (124 atoms): 682 s on 16 vCPUs (AMD EPYC).", "a search for a fragment's poses among spectators with the learned potential PET-MAD (178 atoms): 1,330 s on 16 vCPUs (AMD EPYC).", "r²SCAN+rVV10 single point on a slab in our DFT code, with a search for lower electronic states, 2 runs (174 to 178 atoms): 423 to 541 s each on 16 vCPUs (AMD EPYC).", "optB88-vdW single point on a slab in our DFT code, with a search for lower electronic states, 2 runs (174 to 178 atoms): 116 to 154 s each on 16 vCPUs (AMD EPYC).", "RPBE single point on a slab in our DFT code, with a search for lower electronic states, 2 runs (174 to 178 atoms): 115 to 145 s each on 16 vCPUs (AMD EPYC, Intel Xeon).", "rev-vdW-DF2 force constants of an adsorbate by finite differences in our DFT code (178 atoms): 828 s on 16 vCPUs (Intel Xeon)."]}